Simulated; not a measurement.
{"material": "amorphous Co₆₈B₂₆Ta₆", "nominal_atomic_percent": {"B": 26.0, "Co": 68.0, "Ta": 6.0}, "how_its_cells_were_made": "The learned potential PET-OMat-S 1.0 cooled 4 melts of about 100 atoms (starting temperature 2500 to 2700 K) at 70 to 75 K/ps, with its pressure corrected to DFT's, to 45% of their starting temperature, and then to 300 K in a few ps. VASP, in r²SCAN at one k-point, with collinear spin from a ferromagnetic start, then relaxed each glass's atoms and volume at 0 K. So fast a quench leaves more disorder than a real glass has, and the composition may really crystallise or unmix.", "cell": "Number 1 of 4. One cell's values scatter about the glass's.", "atoms_in_the_cell": {"B": 26, "Co": 68, "Ta": 6}, "structure": {"method": "A learned potential's quench, relaxed in r²SCAN by VASP.", "cubic_cell_side_angstrom": 9.925, "positions_angstrom": {"B": [[4.66, 1.52, 0.88], [6.52, 8.62, 4.45], [5.36, 7.27, 8.24], [1.1, 3.47, 6.13], [6.7, 4.47, 6.64], [6.42, 7.34, 1.14], [3.16, 8.11, 0.92], [7.6, 8.6, 1.22], [2.85, 9.13, 6.49], [5.84, 3.38, 2.92], [0.53, 0.89, 8.84], [4.67, 1.33, 4.98], [7.13, 1.9, 9.62], [2.07, 0.87, 1.71], [4.71, 7.32, 1.08], [2.89, 5.98, 7.38], [3.51, 1.97, 7.9], [0.8, 7.29, 2.99], [9.15, 5.7, 8.76], [0.1, 5.91, 0.32], [7.11, 4.64, 0.39], [1.72, 2.41, 2.49], [6.17, 2.35, 4.63], [8.05, 8.2, 7.67], [0.33, 8.24, 5.88], [5.06, 4.66, 5.61]], "Co": [[7.8, 9.84, 2.91], [9.33, 4.26, 7.3], [6.87, 3.68, 8.51], [6.87, 8.24, 9.24], [6.51, 0.49, 5.22], [9.76, 5.65, 2.27], [2.71, 1.9, 5.93], [9.47, 6.82, 7.09], [2.92, 1.25, 3.6], [7.79, 4.21, 2.33], [3.58, 7.33, 2.81], [8.89, 2.19, 8.66], [9.79, 6.56, 4.67], [1.64, 6.9, 1.05], [1.87, 8.99, 2.71], [6.0, 3.09, 0.93], [0.53, 2.14, 4.53], [9.59, 8.34, 1.62], [6.65, 4.32, 4.47], [1.25, 5.43, 6.07], [3.77, 3.06, 2.03], [5.46, 1.31, 2.93], [3.44, 6.86, 9.16], [1.72, 7.81, 7.58], [7.33, 6.14, 8.01], [9.79, 8.78, 3.95], [6.17, 8.35, 6.76], [5.74, 8.56, 2.53], [7.72, 5.98, 5.73], [2.92, 1.62, 9.91], [1.37, 0.04, 5.4], [2.15, 0.46, 7.8], [3.69, 5.49, 1.26], [0.13, 0.81, 2.69], [6.35, 0.36, 0.8], [0.23, 1.75, 6.79], [4.33, 3.15, 4.46], [9.73, 7.73, 9.27], [1.57, 9.39, 0.14], [8.92, 0.58, 5.24], [2.11, 3.69, 4.18], [3.45, 5.86, 5.34], [8.72, 0.05, 0.01], [9.22, 4.3, 4.64], [2.05, 7.67, 4.94], [5.0, 5.47, 7.38], [4.0, 7.61, 6.75], [3.1, 3.99, 6.74], [8.17, 8.34, 5.62], [0.57, 1.89, 0.63], [9.7, 9.4, 7.48], [9.87, 3.33, 2.55], [4.5, 0.42, 6.82], [4.32, 5.1, 3.42], [5.4, 2.74, 6.61], [5.26, 1.74, 8.91], [8.07, 6.35, 0.6], [8.23, 1.98, 1.39], [5.69, 5.97, 9.74], [3.84, 9.81, 1.67], [1.96, 5.72, 3.35], [5.65, 6.75, 4.76], [1.31, 5.51, 8.61], [1.47, 2.95, 8.4], [7.83, 2.7, 6.16], [9.11, 4.09, 0.15], [6.01, 5.58, 2.09], [7.98, 2.19, 3.76]], "Ta": [[4.26, 9.34, 9.08], [4.17, 9.08, 4.52], [1.69, 4.18, 0.91], [7.13, 0.55, 7.7], [4.05, 3.95, 9.14], [7.83, 7.05, 3.19]]}}, "density": {"method": "The volume that VASP's r²SCAN gave after the learned potential's quench.", "known_error": "Against 31 measured amorphous metals it was 3% high on average, and its root-mean-square error in a change was 9%.", "g_per_cm3": 9.13}}